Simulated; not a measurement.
{"formula": "SrEuO(BO3)", "space_group": "Pnma", "property": "magnetic ground state among collinear orders", "method": {"name": "r²SCAN", "program": "dft", "known_error": "On compounds whose moments are Eu's in our tests, it told rightly whether a magnet has a net moment or is an antiferromagnet in 40 of 65, gave a net moment to 25 of the 51 antiferromagnets, and gave moments to all 6 that have no magnetic order. Its competing phases and elements may have used any of our builds. Put on one zero, their energies agreed within 0.13 meV per atom in nine of ten, but about one magnetic run in fifty ended in another state."}, "notes": ["The moments are spins alone, and a site's is that within a sphere whose radius is about 0.4 of its atom's shortest bond.", "A label such as O4 counts that element's sites, in the structure's order.", "r²SCAN puts Eu's filled 4f levels too high, which narrows the gap of a compound of divalent Eu or closes it, and its volume can be 5% too small. It also binds trivalent Eu too weakly, by about 0.6 eV for each Eu atom beyond its usual error, in our test against measurement.", "Beside the open 4f shell of trivalent Ce, Eu or Yb, the gap in r²SCAN usually opens at the 4f levels, and was 4 to 8 times too narrow in our tests on five oxides."], "caution": "Some of these results are doubtful; see the notes after them.", "values": {"magnetic_order": "ferromagnetic", "kind_of_order_is_decided_in_this_method": false, "net_moment_μB_per_formula_unit": 6.0, "magnetisation_T": 0.7, "site_moments_μB": {"Eu": 5.95, "O4": -0.11}, "list_of_orders": [{"order": "parallel spins", "energy_meV_per_magnetic_atom": 0}, {"order": "spins opposed in none of the Eu–Eu pairs at 3.51 Å, none at 3.73 Å and half at 5.99 Å", "energy_meV_per_magnetic_atom": 0.3}, {"order": "spins opposed in none of the Eu–Eu pairs at 3.51 Å, none at 3.73 Å and all at 5.99 Å", "energy_meV_per_magnetic_atom": 0.6}, {"order": "spins opposed in 1/4 of the Eu–Eu pairs at 3.51 Å, half at 3.73 Å and 1/4 at 5.99 Å", "energy_meV_per_magnetic_atom": 4.5}, {"order": "spins opposed in all of the Eu–Eu pairs at 3.51 Å, none at 3.73 Å and none at 5.99 Å", "energy_meV_per_magnetic_atom": 10.2}]}, "structure": {"cell": {"a": 10.982, "b": 3.727, "c": 9.74}, "sites": [["Sr", "4c", 0.0812, 0.25, 0.1618], ["Eu", "4c", 0.1154, 0.25, 0.5803], ["B", "4c", 0.2028, 0.25, 0.8663], ["O", "4c", 0.0764, 0.25, 0.8563], ["O", "4c", 0.2565, 0.25, 0.9945], ["O", "4c", 0.273, 0.25, 0.748], ["O", "4c", 0.5001, 0.25, 0.1112]], "relaxed_in": "r²SCAN", "starting_structure": "a guess, made by putting other elements into another crystal's structure, and relaxing or resizing it with learned potentials"}, "ground_state": {"method": "r²SCAN", "program": "dft", "energy_above_hull_meV_per_atom": 0}, "notes_on_the_results": {"notes": ["By their coarse meshes of k-points, the list's energies can be several meV off.", "Its Eu has a moment of about 6 μB, which marks it as trivalent, or nearly so. The real trivalent ion has no moment in its ground state, since its orbital moment, which is left out here, cancels its spin. r²SCAN also puts its one empty majority-spin 4f level at or just above the Fermi level, which closes any real gap or makes it far too narrow.", "The magnetic order is undecided, since the lowest states are too close to rank with confidence. One of them has opposed spins and no net moment, and the values are for another.", "This is the lowest state found from 12 collinear starts. The list's distances and energies, per Eu, are from rougher runs with fewer k-points, on the structure relaxed from parallel spins. With the full k-points, and relaxed only where that promised a gain, the best other state lies 0.3 meV per Eu higher. The list leaves out further states, from +5.4 up."]}}